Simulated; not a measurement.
{"formula": "Zr3Au4Ga2", "space_group": "C2/m", "property": "Bader charges", "method": {"name": "r²SCAN, with Bader's analysis of the density", "program": "our DFT code", "known_error": "In our tests on over 100 crystals, our DFT code's and VASP's mean charges of an element differed by 0.01 e in the median, and by about 0.3 e at most, in perchlorates, where our DFT code's match a calculation with all the electrons."}, "notes": ["Sites are numbered by element in the order of the structure's list, and are given only where an element's atoms differ by 0.05 e or more.", "A Bader charge is not an oxidation state: in a salt it's usually smaller, and in an alloy it also counts how the atoms share the space.", "Our own script averages the atoms' charges, and gives any maximum of the density on a bond between two like atoms of a non-metal or metalloid to those atoms.", "Electrons between the atoms, as in an electride, count as an atom's unless the density has a maximum there.", "The values leave out spin–orbit coupling."], "caution": "The crystal's structure or ground state is in some doubt; see the notes after the results.", "values": {"mean_charges_e": {"Zr": 1.51, "Au": -1.16, "Ga": 0.05}, "charges_of_unlike_sites_e": {"Au1": -1.2, "Au2": -1.11}, "mean_basin_volumes_Å3": {"Zr": 14.5, "Au": 22.5, "Ga": 15.2}}, "structure": {"cell": {"a": 9.982, "b": 4.576, "c": 8.462, "beta": 122.08}, "sites": [["Zr", "2a", 0, 0, 0], ["Zr", "4i", 0.3363, 0, 0.3303], ["Au", "4i", 0.0653, 0, 0.3916], ["Au", "4i", 0.287, 0, 0.9426], ["Ga", "4i", 0.3888, 0, 0.7194]], "relaxed_in": "r²SCAN", "starting_structure": "a calculated one from the Alexandria database"}, "ground_state": {"method": "r²SCAN", "program": "our DFT code", "energy_above_hull_meV_per_atom": 43, "magnetic_order": "ferrimagnetic", "kind_of_order_is_decided_in_this_method": false}, "notes_on_the_results": {"notes": ["The remaining notes are on the crystal's structure and ground state.", "The magnetic order is undecided, since the lowest states are too close to rank with confidence. DFT often gives a metal weak moments that the real one lacks, so this one's may not be real."]}, "run_times": {"this_property": ["Our DFT code, r²SCAN single point with Bader charges (9 atoms, 576 k-points, spin-polarised): 62 s on 16 vCPUs (AMD EPYC)."]}}